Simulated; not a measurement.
{"formula": "Bi3InS6", "space_group": "R3m", "property": "lattice thermal conductivity", "of": {"temperature_K": 300}, "method": {"name": "the phonons' Boltzmann equation with three-phonon, four-phonon and isotope scattering, and wave-like tunnelling between branches, on forces from r²SCAN+rVV10", "program": "The DFT code, phono3py 4.13 and FourPhonon 1.3, with our own scripts for the force constants", "known_error": "In our test of r²SCAN+rVV10 near 300 K on 14 crystals of layers or chains, and none of molecules, it was typically a factor of 1.4 from the measured value, and mostly too high."}, "notes": ["The crystal is taken as perfectly ordered, and any mixing of its elements on one kind of site, as in a solid solution, would usually lower the conductivity, and greatly if their masses differ widely.", "The conductivity is a mean over directions, for the perfect lattice as it is at 0 K, whether or not that survives to this temperature.", "The force constants were fitted to the forces in 142 randomly displaced supercells, with Born charges found by perturbation theory with r²SCAN.", "The strongest bonds set the cubic forces' share, which says little of a loosely held atom.", "The carriers' medians are weighted by the heat that each mode carries, and that of the free path needn't be the product of the other two. These medians follow whichever modes still carry the heat, so more scattering can raise them.", "Branches are counted from the lowest at each wavevector.", "The phonons' mesh has 1,089 wavevectors, and a listed mode's share of the heat is that of all its equivalent wavevectors together. The modes nearest Γ also stand for the longer waves that the mesh misses, so their shares, and those of the lowest frequencies, depend on the mesh.", "Tunnelling between branches is in the conductivity, and is left out of the shares of the heat and of the medians.", "The grains' walls are taken to scatter every phonon.", "An element's sites are numbered in the order in which the structure lists them.", "Wavevectors q are in the reciprocal axes of the conventional cell.", "The vibrations are calculated without spin–orbit coupling, which can shift them with such heavy atoms.", "The remaining notes are on the crystal's structure and ground state.", "The ground state's two gaps alone don't show whether spin–orbit coupling has inverted the bands.", "Without spin–orbit coupling, the gap in r²SCAN+rVV10 of a compound of Pb, Bi or Po can be far wider than the real one, as it is in PbTe and Bi₂Te₃.", "With spin–orbit coupling a gap in r²SCAN+rVV10 is usually too narrow, unless the bands are inverted, so it needn't be nearer the real one than the gap without."], "caution": "Some of these results are doubtful; see the notes after them.", "values": {"conductivity_W_per_m_K": 1.4, "conductivity_by_axis_W_per_m_K": {"a": 1.9, "b": 1.9, "c": null}, "isotopically_pure_conductivity_W_per_m_K": 1.4, "conductivity_in_100_nm_grains_W_per_m_K": 1.2, "frequency_below_which_heat_is_carried_in_100_nm_grains_cm-1": {"50%": 37, "90%": 163}, "percent_of_heat_by_the_lowest_three_branches_in_100_nm_grains": 31, "lattice_thermal_diffusivity_mm2_per_s": 0.93, "isochoric_heat_capacity_MJ_per_m3_K": 1.55, "heat_carriers": {"median_free_path_nm": 18, "median_speed_km_per_s": 1.7, "median_lifetime_ps": 8.9, "percent_of_heat_capacity_that_carries_half_the_heat": 0.97}, "frequency_below_which_heat_is_carried_cm-1": {"50%": 33, "90%": 144}, "percent_of_heat_by_frequency_cm-1": {"0 to 20": 20, "20 to 40": 44, "40 to 60": 14, "60 to 80": 6, "80 to 100": 4, "100 to 120": 1, "120 to 140": 2, "140 to 160": 2, "160 to 180": 3, "over 180": 5}, "percent_of_heat_by_branch": {"1": 16, "2": 6, "3": 12, "4": 7, "5": 26, "6": 7, "7 to 30": 27}, "modes_that_carry_the_most_heat": [{"branch": 3, "at": "q = (0, 0, 1/3)", "equivalent_wavevectors": 2, "frequency_cm-1": 5, "speed_km_per_s": 2.4, "lifetime_ps": 790, "percent_of_heat": 3.7}, {"branch": 5, "at": "q = (0, 1/11, 1/3)", "equivalent_wavevectors": 6, "frequency_cm-1": 32, "speed_km_per_s": 3.1, "lifetime_ps": 23, "percent_of_heat": 3.7}, {"branch": 5, "at": "q = (1/11, 0, 0)", "equivalent_wavevectors": 6, "frequency_cm-1": 32, "speed_km_per_s": 3.1, "lifetime_ps": 21, "percent_of_heat": 3.5}, {"branch": 5, "at": "q = (0, 1/11, 2/3)", "equivalent_wavevectors": 6, "frequency_cm-1": 32, "speed_km_per_s": 3.1, "lifetime_ps": 25, "percent_of_heat": 3.3}, {"branch": 5, "at": "q = (1/11, 0, 1/3)", "equivalent_wavevectors": 6, "frequency_cm-1": 33, "speed_km_per_s": 3.0, "lifetime_ps": 19, "percent_of_heat": 2.7}, {"branch": 5, "at": "q = (0, 1/11, 1)", "equivalent_wavevectors": 6, "frequency_cm-1": 32, "speed_km_per_s": 2.9, "lifetime_ps": 26, "percent_of_heat": 2.6}, {"branch": 5, "at": "q = (1/11, 0, 2/3)", "equivalent_wavevectors": 6, "frequency_cm-1": 33, "speed_km_per_s": 2.8, "lifetime_ps": 20, "percent_of_heat": 2.2}, {"branch": 5, "at": "q = (0, 1/11, 4/3)", "equivalent_wavevectors": 6, "frequency_cm-1": 33, "speed_km_per_s": 2.8, "lifetime_ps": 27, "percent_of_heat": 2.1}], "heat_capacity_weighted_anharmonic_linewidth_percent_of_frequency": 5.8, "cubic_forces_at_classical_thermal_displacements_percent_of_harmonic": 19, "four_phonon_percent_of_heat_carrying_phonons_scattering": 15, "tunnelling_percent_of_conductivity": 18}, "structure": {"cell": {"a": 3.96, "c": 55.661}, "sites": [["Bi", "3a", 0, 0, 0], ["Bi", "3a", 0, 0, 0.1031], ["Bi", "3a", 0, 0, 0.5041], ["In", "3a", 0, 0, 0.6022], ["S", "3a", 0, 0, 0.197], ["S", "3a", 0, 0, 0.2993], ["S", "3a", 0, 0, 0.41], ["S", "3a", 0, 0, 0.6927], ["S", "3a", 0, 0, 0.8034], ["S", "3a", 0, 0, 0.915]], "relaxed_in": "r²SCAN+rVV10", "starting_structure": "a calculated one, made by putting other elements into a structure from the Materials Project or the Crystallography Open Database and relaxing it with the learned potential PET-OMat"}, "ground_state": {"method": "r²SCAN+rVV10", "program": "dft", "energy_above_hull_meV_per_atom": 42, "magnetic_order": "none"}, "notes_on_the_results": {"notes": ["The lowest value by direction isn't settled, since much of it is tunnelling between modes, which this method overestimates across weakly bound layers or chains. So only the highest counts as a value.", "The conductivity would be 17% higher without four-phonon scattering, and 1% lower in the relaxation-time approximation.", "Tunnelling isn't calculated again for the mean values without four-phonon scattering, with one isotope of each element and in grains, but is held at 0.26 W/(m K).", "By the fitted force constants, the lowest optical mode at Γ is 17 cm⁻¹, moving the atoms mostly perpendicular to c, with 70% of its kinetic energy on Bi (31% on Bi1 and 20% on Bi3), 17% on S and 13% on In; and the lowest mode of the waves that double the cell, at q = (0, 0, 3/2), is 11 cm⁻¹, moving the atoms mostly perpendicular to c, with 83% of its kinetic energy on Bi (40% on Bi2 and 39% on Bi3) and 17% on S. Under 40 cm⁻¹ the fit can be off by tens of cm⁻¹, and can hide a weak instability.", "At 300 K its phonons are strongly damped. Heat then also shifts their frequencies, which is left out, and can change the value by a third or more.", "A separate calculation of its harmonic spectrum, by frozen waves, found no imaginary mode at its own wavevectors.", "The remaining notes are on the crystal's structure and ground state.", "The crystal's relaxation moved far from the starting structure."]}, "run_times": {"this_property": ["Drawing of randomly displaced supercells: 1 s on 4 vCPUs (AMD EPYC).", "r²SCAN+rVV10 single point, 142 runs: from 6 s (40 atoms, 6 k-points) to 35 s (50 atoms, 24 k-points) on 16 vCPUs, summing to 27 min.", "r²SCAN+rVV10 single point, 4 runs (40 atoms, 4 k-points): 17 to 20 s each on 4 vCPUs (AMD EPYC), summing to 72 s.", "r²SCAN DFPT permittivity and Born charges with their ground state (10 atoms, 121 k-points, further k-points of its own for the field's response): 49 s on 16 vCPUs (AMD EPYC).", "phono3py and FourPhonon, phonon Boltzmann transport with three-phonon scattering and randomly sampled four-phonon processes, after a fit of force constants to given forces (10 atoms, 1,089 three-phonon q-points): 5.5 min on 16 vCPUs (AMD EPYC).", "Together these used 8.9 vCPU-hours."]}}